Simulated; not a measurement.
{"formula": "AgSbO3", "space_group": "Fd-3m", "property": "Seebeck coefficient against doping and temperature", "of": {"carriers": "electrons"}, "method": {"name": "Boltzmann equation at a constant relaxation time, on HSE06's bands with spin–orbit coupling, as our own script fitted them to its levels and r²SCAN's", "program": "The DFT code and BoltzTraP2 26.3.1", "known_error": "In our tests on 16 doped crystals with gaps under 1 eV in r²SCAN, it missed 66 measured coefficients by 20 μV/K in the median, and nine in ten by under 70."}, "notes": ["BoltzTraP2 interpolated the bands from 32 k-points that symmetry leaves distinct, and misses further points near the edges by about 3 meV.", "Each mass is that of one parabolic band with as many electrons and the same conductivity or Seebeck coefficient.", "While one sign of carrier conducts, the coefficient depends on how the relaxation time changes with energy, and not on its length. The second set of values has scattering in proportion to the density of states, which in doped crystals missed measurements by more, nearly always falling short, and sometimes had the wrong sign.", "The highest power factor is sought among the dopings of 10¹⁷ to 10²¹ per cm³ that give the coefficient the carriers' own sign, and leave the Fermi level within 0.5 eV of the gap.", "Doping only moves the Fermi level in the static crystal's bands, which is crude at 10²¹ per cm³. Phonon drag and polarons are left out, and whether the crystal can be so doped or so heated isn't calculated.", "The remaining notes are on the crystal's structure and ground state.", "r²SCAN puts Cu's and Ag's filled d levels too high, so such a compound's gap is typically 0.8 to 1.5 eV too narrow, and can close.", "With spin–orbit coupling a gap in r²SCAN is usually too narrow, so it needn't be nearer the real one than the gap without."], "caution": "Some of these results are doubtful; see the notes after them.", "structure": {"origin_choice": 2, "cell": {"a": 10.285}, "sites": [["Ag", "16c", 0, 0, 0], ["Sb", "16d", 0.5, 0.5, 0.5], ["O", "48f", 0.4257, 0.125, 0.125]], "relaxed_in": "r²SCAN", "starting_structure": "a measured one from the Crystallography Open Database"}, "values": {"net_doping_per_cm3": [1e+18, 1e+19, 1e+20, 1e+21], "seebeck_coefficient_microvolt_per_K": {"300 K": [-323, -143, -38, null], "600 K": [-413, -221, -74, null], "900 K": [-466, -272, -106, null]}, "seebeck_coefficient_with_scattering_by_density_of_states_microvolt_per_K": {"300 K": [-275, -106, -22, null], "600 K": [-364, -177, -45, null], "900 K": [-416, -223, -67, null]}, "conductivity_over_relaxation_time_1e18_per_ohm_m_s": {"300 K": [0.1, 1.0, 9.5, null], "600 K": [0.1, 1.0, 9.3, null], "900 K": [0.099, 0.98, 9.2, null]}, "fermi_level_above_the_conduction_band_bottom_eV": {"300 K": [-0.03, 0.05, 0.28, null], "600 K": [-0.12, 0.02, 0.27, null], "900 K": [-0.23, -0.03, 0.26, null]}, "conductivity_mass_in_electron_masses": {"300 K": [0.27, 0.27, 0.3, null], "600 K": [0.28, 0.28, 0.3, null], "900 K": [0.29, 0.29, 0.31, null]}, "seebeck_mass_in_electron_masses": {"300 K": [0.26, 0.27, 0.28, null], "600 K": [0.27, 0.27, 0.28, null], "900 K": [0.27, 0.27, 0.28, null]}, "highest_power_factor_over_relaxation_time_1e10_W_per_m_K2_s": {"300 K": 2.1, "600 K": 5.9, "900 K": 11}, "doping_at_that_power_factor_per_cm3": {"300 K": 1e+19, "600 K": 3e+19, "900 K": 6e+19}, "seebeck_coefficient_at_that_power_factor_microvolt_per_K": {"300 K": -133, "600 K": -132, "900 K": -136}, "gap_of_these_bands_eV": 2.0}, "ground_state": {"method": "r²SCAN", "program": "dft", "energy_above_hull_meV_per_atom": 0, "magnetic_order": "none"}, "notes_on_the_results": {"notes": ["The bands are r²SCAN's, corrected by a fit to HSE06's own levels at 29 k-points. Near the edges the fit misses a point that is left out of it by about 3 meV, on average.", "The bands have a gap of 2.00 eV, against a gap of 0.82 eV in r²SCAN with spin–orbit coupling.", "Within 0.3 eV of their bottom, the conduction bands have minima at Γ (one valley).", "A null Seebeck coefficient at one doping is where the Fermi level would lie over 0.5 eV beyond the gap, which wasn't calculated."]}, "run_times": {"this_property": ["r²SCAN+SOC single point with band energies, 5 runs (20 atoms, 4×4×4 k-mesh): from 8 s (bands at 3 k-points) to 30 s (bands at 31 k-points) on 16 vCPUs (AMD EPYC), summing to 82 s.", "Gaussian-process model of a hybrid's correction to the bands, 3 runs: 1 to 3 s each on 4 vCPUs (Intel Xeon), summing to 7 s.", "HSE06+SOC single point with band energies, 3 runs (20 atoms, 16 k-points, light settings): from 1.7 min (bands at 8 k-points) to 1.8 min (bands at 9 k-points) on 32 vCPUs (AMD EPYC), summing to 5.2 min.", "BoltzTraP2, band interpolation and Boltzmann transport (20 atoms, 13 bands, 32 irreducible k-points): 7 s on 4 vCPUs (Intel Xeon).", "BoltzTraP2, band interpolation and search for valleys (20 atoms, 13 bands, 32 irreducible k-points): 4 s on 4 vCPUs (Intel Xeon).", "Together these used 3.2 vCPU-hours."]}}